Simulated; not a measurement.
{"formula": "CaSnSiO5", "space_group": "C2/c", "property": "relaxed structure and ground state", "method": {"name": "r²SCAN+D4", "program": "dft", "in_general": "The crystal is relaxed with density functional theory in a plane-wave PAW code, using r²SCAN+D4, with spin. That is r²SCAN, a meta-GGA functional, with the D4 correction for dispersion forces. DFT starts from a learned potential's guess (PET-MAD or PET-OMat) where that lies near the starting structure, and from the starting structure too where the guess goes far. A few collinear magnetic orders are tried wherever a moment survives, and the relaxation keeps the starting symmetry unless such an order lowers it. All this is at 0 K, for perfectly ordered crystals, without zero-point energy, spin–orbit coupling or a Hubbard U. D4 adds an attraction between pairs of atoms, whose strength goes by their elements, their numbers of neighbours and their estimated charges, and a term for triples. For many elements the pairs' strength can change abruptly with the number of neighbours, which put steps of up to 40 meV per atom in the energies of their measured crystals as we scaled the cells. Such steps turned up with Be, Na, Mg, K, Ca, Cr, Mn, Fe, Co, Ni, Rb, Sr, Tc, Ru, Pd, In, Sn, Cs, Ba, Eu, Re, Os, Tl and Pb, though seldom with some of them. Smaller ones, of up to about 7 meV per atom, also turned up with some of the other elements, most often Mo and W."}, "notes": ["The dispersion term of r²SCAN+D4 can change abruptly with an atom's number of neighbours. As we scaled measured crystals' cells, this put steps of up to 25 meV per atom in the energies of some with Ca, and of up to 7 meV per atom in the energies of some with Sn. We didn't check this crystal or its elements' references for such a step. One could make its cell and energy wrong."], "values": {"volume_Å3_per_atom": 12.15, "density_g_per_cm3": 4.56, "formation_energy_eV_per_atom": -2.798, "band_gap_eV": 4.32, "least_direct_gap_eV": 4.38, "magnetic_order": "none"}, "structure": {"cell": {"a": 6.669, "b": 8.888, "c": 7.147, "beta": 113.38}, "sites": [["Ca", "4e", 0, 0.3375, 0.25], ["Sn", "4a", 0, 0, 0], ["Si", "4e", 0, 0.6814, 0.25], ["O", "4e", 0, 0.0882, 0.25], ["O", "8f", 0.1105, 0.2129, 0.6285], ["O", "8f", 0.1747, 0.4331, 0.9136]], "relaxed_in": "r²SCAN+D4", "starting_structure": "a measured one from the Crystallography Open Database", "before_relaxation": {"space_group": "C2/c", "cell": {"a": 6.668, "b": 8.89, "c": 7.152, "beta": 113.36}, "sites": [["Ca", "4e", 0, 0.3372, 0.25], ["Sn", "4a", 0, 0, 0], ["Si", "4e", 0, 0.6815, 0.25], ["O", "4e", 0, 0.087, 0.25], ["O", "8f", 0.112, 0.2116, 0.63], ["O", "8f", 0.176, 0.4321, 0.9147]]}}, "measured": ["Measured at an unlisted temperature: a = 6.668 Å, b = 8.890 Å, c = 7.152 Å and β = 113.36° (Rath et al., American Mineralogist 88, 293, 2003; COD 9002892). The relaxed volume is 0.1% smaller. In the measured cell, the relaxed fractional coordinates put every atom within 0.02 Å of its measured place."], "notes_on_the_results": {"notes": ["Relaxed CaSnSiO₅: space group C2/c, 16 atoms in the primitive cell, 12.15 Å³ per atom, 4.56 g/cm³", "Neighbours: Ca has 9 O (5 at 2.22 to 2.43, 2 at 2.74 and 2 at 3.18 Å) and 1 Si at 3.06 Å [2 more O at 3.72 Å]. Sn has 6 O (2 at 1.95, 2 at 2.09 and 2 at 2.10 Å) [SnO₆ octahedron, angles 85 to 95°]. Si has 4 O at 1.64 Å [SiO₄ tetrahedron, angles 103 to 113°]. O1 has 2 Sn at 1.95 Å (133° apart) and 1 Ca at 2.22 Å. O2 has 1 Si at 1.64 Å, 1 Sn at 2.10 Å (Si–O–Sn 126°) and 2 Ca at 2.43 and 2.74 Å. O3 has 1 Si at 1.64 Å, 1 Sn at 2.09 Å (Si–O–Sn 138°) and 2 Ca at 2.41 and 3.18 Å. The shortest Sn–Si distance is 3.35 Å, Ca–Sn 3.42 Å, Sn–Sn 3.57 Å and Si–Si 3.99 Å.", "Formation energy: −2.798 eV per atom, from fcc Ca (space group Fm-3m), grey Sn (space group Fd-3m), Si (space group Fd-3m) and O₂ molecules.", "Magnetism: no moments survive from a start with parallel spins.", "Band gap (r²SCAN+D4): 4.32 eV, indirect, from the zone-boundary point k = (0.5, 0.5, 0) to Γ. The least direct gap is 4.38 eV, at Γ. Here k is in the reciprocal axes of the conventional cell."]}, "run_times": {"this_calculation": ["r²SCAN+D4 single point (16 atoms, 48 k-points, spin-polarised): 10 s on 4 vCPUs (AMD EPYC).", "r²SCAN+D4 single point (16 atoms, 245 k-points): 8 s on 16 vCPUs (Intel Xeon).", "r²SCAN+D4 relaxation (16 atoms, 48 k-points, 6 steps): 7 s on 16 vCPUs (Intel Xeon).", "r²SCAN+D4 single point with band energies (16 atoms, 48 k-points, bands at 108 k-points): 10 s on 16 vCPUs (Intel Xeon).", "r²SCAN+D4 single point with band energies (16 atoms, 48 k-points, bands at 13 k-points): 7 s on 4 vCPUs (AMD EPYC).", "Together these used 7.8 vCPU-minutes."]}}